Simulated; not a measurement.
{"formula": "La3MgNi3", "space_group": "Cmcm", "property": "Bader charges", "method": {"name": "r²SCAN, with Bader's analysis of the density", "program": "our DFT code", "known_error": "In our tests on over 100 crystals, our DFT code's and VASP's mean charges of an element differed by 0.01 e in the median, and by about 0.3 e at most, in perchlorates, where our DFT code's match a calculation with all the electrons."}, "notes": ["Sites are numbered by element in the order of the structure's list, and are given only where an element's atoms differ by 0.05 e or more.", "A Bader charge is not an oxidation state: in a salt it's usually smaller, and in an alloy it also counts how the atoms share the space.", "Our own script averages the atoms' charges, and gives any maximum of the density on a bond between two like atoms of a non-metal or metalloid to those atoms.", "Electrons between the atoms, as in an electride, count as an atom's unless the density has a maximum there."], "values": {"mean_charges_e": {"La": 1.05, "Mg": 1.19, "Ni": -1.44}, "charges_of_unlike_sites_e": {"La1": 1.08, "La2": 1.03, "Ni1": -1.16, "Ni2": -1.59}, "mean_basin_volumes_Å3": {"La": 24.9, "Mg": 9.5, "Ni": 23.9}}, "structure": {"cell": {"a": 4.394, "b": 10.087, "c": 14.051}, "sites": [["La", "4c", 0, 0.016, 0.25], ["La", "8f", 0, 0.2971, 0.1062], ["Mg", "4a", 0, 0, 0], ["Ni", "4c", 0, 0.7133, 0.25], ["Ni", "8f", 0, 0.4133, 0.5916]], "relaxed_in": "r²SCAN", "starting_structure": "a calculated one from the Alexandria database"}, "ground_state": {"method": "r²SCAN", "program": "our DFT code", "energy_above_hull_meV_per_atom": 45, "magnetic_order": "none"}, "run_times": {"this_property": ["Our DFT code, r²SCAN single point with Bader charges (14 atoms, 288 k-points): 11 s on 16 vCPUs (AMD EPYC)."]}}